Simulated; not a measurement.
{"formula": "SrMn2As2", "space_group": "P-3m1", "property": "sound speeds, the Debye temperature, and rough estimates of the thermal conductivity", "method": {"name": "Christoffel's equation for sound, starting from the crystal as relaxed in revTPSS", "program": "VASP 6.6.1", "run_in": "revTPSS", "by_quantity": ["Debye temperature, longitudinal speed of sound, transverse speed of sound: revTPSS, from the elastic constants"], "in_general": "The elastic constants, from strained cells in the ground state's own method, give the speeds and the Debye temperature. Cahill's model gives the conductivity of a glass, and Slack's formula a rough one for the crystal, with no scattering calculated and the anharmonicity guessed from Poisson's ratio. In our test on 51 measured crystals, with r²SCAN's elastic constants, Slack's was typically off by a factor of 2.6, either way. The ground state's own program gives the stresses. Our own scripts fit the elastic constants to them, and apply the published formulas."}, "structure": {"cell": {"a": 4.2, "c": 7.241}, "sites": [["Sr", "1a", 0, 0, 0], ["Mn", "2d", "1/3", "2/3", 0.3891], ["As", "2d", "1/3", "2/3", 0.7258]], "relaxed_in": "revTPSS", "starting_structure": "a calculated one from the Materials Project"}, "values": {"longitudinal_sound_speed_of_a_polycrystal_in_km/s": 4.36, "shear_sound_speed_of_a_polycrystal_in_km/s": 2.59, "Debye_mean_of_the_sound_speeds_in_km/s": 2.84, "highest_sound_speed_in_any_direction_in_km/s": 4.75, "lowest_sound_speed_in_any_direction_in_km/s": 2.15, "acoustic_impedance_of_a_polycrystal_in_MRayl": 22.7, "Debye_temperature_from_the_elastic_constants_in_K": 301, "least_lattice_thermal_conductivity_at_300_K_by_Cahill's_model_in_W/(m_K)": 0.63, "lattice_thermal_conductivity_at_300_K_by_Slack's_formula_in_W/(m_K)": null}, "notes_on_the_results": {"notes": ["Sound, from the elastic constants by VASP's revTPSS: in a polycrystal 4.36 km/s lengthwise and 2.59 in shear, from a bulk modulus of 52.3 GPa, a shear modulus of 35.0 GPa and a density of 5.22 g/cm³. Its acoustic impedance is 22.7 MRayl.", "The three waves' speeds in km/s are 4.25, 3.06 and 2.15 along a; 4.56, 2.79 and 2.79 along c. Over all directions they range from 2.15 to 4.75.", "Debye temperature: 301 K, from a mean speed of 2.84 km/s, which is over the single crystal's directions and weights the slowest waves most.", "Cahill's model gives 0.63 W/(m K) at 300 K for the conductivity that its lattice would have as a glass, which is roughly the least that it could have.", "In revTPSS it is a metal, whose electrons carry and scatter heat, so Slack's estimate is left out."]}, "run_times": {"this_calculation": ["The learned potential PET-OMat, finite-difference Hessian to precondition DFT's relaxation, 5 runs (5 atoms): 10 to 11 s each on 4 vCPUs (AMD EPYC), summing to 51 s.", "VASP, revTPSS relaxation in a fixed cell for the elastic constants, 5 runs (5 atoms, 2,560 k-points, spin-polarised): from 25 min (4 steps) to 3.6 h (7 steps) on 32 vCPUs (AMD EPYC), summing to 11 h.", "Together these used 364 vCPU-hours."]}}